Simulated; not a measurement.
{"formula": "Ba2Ir2Si2B", "space_group": "C2/m", "property": "plasma frequency and Fermi velocity", "method": {"name": "r²SCAN", "program": "The DFT code and BoltzTraP2 26.3.1", "known_error": "In our tests on 28 metals, its plasma frequencies missed the measured ones by 13% in the median and were mostly too high, most of all in the magnets Fe and FeSn, at 1.7 and 2.6 times the measured."}, "notes": ["BoltzTraP2 interpolated the bands from 357 irreducible k-points. The sums over the Fermi surface are at 300 K, without spin–orbit coupling. The plasma frequency is Drude's, unscreened. All electrons are taken to have one mean free path λ, which isn't calculated. Correlations that make electrons heavier are left out."], "structure": {"cell": {"a": 11.763, "b": 4.232, "c": 7.838, "beta": 125.04}, "sites": [["Ba", "4i", 0.4385, 0, 0.6731], ["Ir", "4i", 0.1878, 0, 0.0675], ["Si", "4i", 0.2092, 0, 0.7829], ["B", "2a", 0, 0, 0]], "relaxed_in": "r²SCAN", "starting_structure": "a calculated one from the Alexandria database"}, "values": {"plasma_frequency_eV": 3.2, "rms_fermi_velocity_1e5_m_per_s": 5.23, "resistivity_times_mean_free_path_1e-16_ohm_m2": 26.5, "lowest_plasma_frequency_eV": 1.88, "highest_plasma_frequency_eV": 4.37, "resistivity_times_mean_free_path_along_best_axis_1e-16_ohm_m2": 14.8, "resistivity_times_mean_free_path_along_worst_axis_1e-16_ohm_m2": 67.1}, "ground_state": {"method": "r²SCAN", "program": "dft", "energy_above_hull_meV_per_atom": 37, "magnetic_order": "none"}, "notes_on_the_results": {"notes": ["The plasma frequency is 4.37 eV along b, 2.85 at 2° from the normal to the bc plane and 1.88 at 2° from c, with a root mean square of 3.20. On their own k-mesh, these sums have 0.33 states per eV and atom at the Fermi level.", "The resistivity times λ is 14.8 × 10⁻¹⁶ Ω m² along b, 32.5 normal to the bc plane and 67.1 along c, with a harmonic mean of 26.5."]}, "run_times": {"this_property": ["r²SCAN single point with band energies, 3 runs (7 atoms, 288 k-points): from 7 s (bands at 320 k-points) to 10 s (bands at 128 k-points) on 16 vCPUs, summing to 26 s.", "BoltzTraP2, band interpolation and Boltzmann transport, 2 runs (7 atoms, 3 bands): 3 s (128 irreducible k-points) and 3 s (357 irreducible k-points) on 4 vCPUs (AMD EPYC).", "Together these used 7.3 vCPU-minutes."]}}